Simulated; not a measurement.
{"material": "amorphous SiO₂/largely crystalline HfO₂ with an oxide layer of 75% Sc and 25% Ag", "family": "dipole layers between amorphous silica and largely crystalline hafnia", "design": {"dopant": "Sc", "codopant": "Ag", "share": 25}, "added_cations_1e14_per_cm2": {"Ag": 1.81, "Sc": 5.44}, "method": "Learned potentials made this structure. NEP89 quenched the two films, and PET-MAD relaxed them, and then, with every mass set to 25 u, melted the middle of the stack at 5000 K, held it at 3200 K for 4.5 ps, cooled it to 1400 K in 9 ps and then to 100 K, and relaxed it. r²SCAN at 500 eV (PAW, Γ point, dipole correction) then relaxed it for up to 12 steps, towards 0.12 eV/Å. Atoms tagged 0 stayed where the potentials put them, and those tagged 2 moved as one body. The undoped stacks' and crystalline oxides' values were calculated beforehand in the DFT code, with the same PAW files. A threshold shift is the vacuum step of a blank, which is the same stack with a layer of HfO₂, less this stack's.", "check_against_measurements": "This method missed its check: for six elements, differences between mean shifts were 0.32 V off, where 0.25 was allowed and predicting no change gives 0.44. That supports a large change's direction, and not its size. The other quantities are unchecked. No measured shift was compared for Ag. Measured with Sc alone, in other stacks: −0.05 V for a whole film of its oxide, with fixed charge taken out (Adachi et al., ECS Transactions 11(4), 157, 2007).", "limits": "There is no silicon channel, gate metal or fixed charge, and the layer was put at the interface by hand. The potentials have no explicit long-range electrostatics. PET-MAD's energies favour large dipoles more than r²SCAN's do, so it probably exaggerates differences between layers. The slab's free faces can set its gap. The melt's height is fixed by an assumed volume for each oxide, which the added thickness mostly repeats.", "note": "This is one small glass. Its step scatters from glass to glass by 0.6 to 1.2 V, depending on the layer, so only the mean of many is a prediction. A state's shares are as the DFT code divides it among the atoms, and another division would give other shares.", "zero_of_the_shifts": "The blank only adds HfO₂ to HfO₂, which should shift nothing, yet its vacuum step lies 0.26 ± 0.05 V from that of the stack with no layer, for an unknown cause. So the zero of these shifts is unsure by about that much, and those from the blank were mostly more negative than the measured ones.", "threshold_shift_of_all_cells_V": {"mean": -0.388, "standard_error": 0.074, "cells": 125, "mean_from_the_stack_with_no_layer": -0.122}, "r2SCAN": {"vacuum_step_hafnia_less_silica_eV": -1.593, "slab_gap_eV": 2.308, "highest_filled_state_shares": {"O": 0.62, "Si": 0.03, "Hf": 0.0, "Sc": 0.0, "Ag": 0.35}, "lowest_empty_state_shares": {"O": 0.39, "Si": 0.0, "Hf": 0.6, "Sc": 0.0, "Ag": 0.0}, "threshold_shift_V": -0.109, "largest_force_left_eV_per_angstrom": 0.095, "dopants": {"Ag": {"effective_coordination_number": 2.78, "oxygen_bond_angstrom": 2.305, "share_of_its_oxygens_on_Si": 1.0, "share_of_its_oxygens_on_Hf": 0.33}, "Sc": {"effective_coordination_number": 5.09, "oxygen_bond_angstrom": 2.078, "share_of_its_oxygens_on_Si": 0.36, "share_of_its_oxygens_on_Hf": 0.68}}, "Si_O_Si_bridges": 40, "oxygens_on_one_Si": 16, "O_O_bonds": 0}, "structure_from_the_learned_potentials": {"cell_angstrom": [10.5, 10.5, 28.0], "elements": "O O O O O Si Si Si Si O Si Si O O O O O O O O Si Si O O Si Si O O O O Si O O Si Si O O Si O O Si Si Si Si O Si O O O O O O Si Si O O O Si O O O O O Si O O O O O Si O O Hf O Hf Hf Hf Hf O O O O O O O O O O O Hf O O O O O O O O O O O O O O Hf Hf Hf O O O O O Hf Hf Hf O O O O O Hf Hf Hf Hf Hf Hf O Hf O Hf Hf O O O O O Hf Hf O O Hf O O O Sc Ag O O O O Sc Sc O Sc O Sc O Ag O O Sc O", "tags": "011010011110010011100101011000111100001111111011100001110000000000111001221111211121211221222121121212211212212121211212122122221122111121222112111111111111111111", "positions_angstrom": [[1.5, 6.109, 8.345], [1.146, 0.168, 10.956], [9.044, 4.988, 16.99], [9.453, 1.032, 5.018], [2.944, 7.401, 12.06], [4.208, 8.184, 6.023], [9.647, 2.476, 5.813], [8.996, 5.605, 11.066], [10.338, 9.874, 10.371], [3.965, 9.244, 10.453], [7.0, 4.124, 9.244], [3.072, 6.487, 8.212], [7.533, 4.379, 7.714], [1.052, 2.839, 11.754], [8.498, 3.562, 5.4], [2.8, 2.696, 7.337], [2.485, 1.868, 9.693], [10.063, 1.262, 13.344], [5.488, 7.285, 11.555], [9.347, 2.106, 7.376], [7.524, 4.675, 6.128], [2.977, 7.581, 13.671], [7.769, 8.031, 7.457], [5.625, 2.886, 11.852], [6.704, 9.218, 7.487], [0.194, 7.055, 8.758], [6.834, 8.2, 13.526], [3.265, 4.152, 5.253], [8.193, 6.123, 5.743], [9.105, 8.671, 5.217], [1.928, 1.591, 11.237], [4.062, 8.727, 14.057], [9.429, 0.388, 9.466], [6.604, 1.925, 10.999], [9.963, 10.041, 5.529], [0.976, 9.902, 5.01], [5.645, 8.907, 6.302], [2.952, 1.328, 8.202], [5.825, 0.469, 10.837], [6.048, 1.798, 16.963], [6.768, 6.908, 12.504], [4.054, 7.653, 10.921], [8.835, 0.463, 12.631], [5.095, 3.174, 17.035], [9.98, 6.174, 9.894], [2.338, 2.895, 5.78], [6.88, 2.476, 9.504], [3.627, 6.718, 9.697], [8.19, 4.449, 10.312], [3.351, 7.867, 7.376], [0.69, 3.065, 5.648], [9.98, 10.101, 7.152], [4.397, 5.188, 5.891], [5.01, 10.208, 9.649], [5.948, 9.142, 8.9], [8.08, 6.863, 11.533], [5.934, 4.643, 5.688], [2.359, 10.478, 5.625], [3.961, 5.355, 7.459], [3.424, 9.337, 5.203], [2.252, 0.192, 7.257], [2.692, 1.472, 5.03], [4.458, 0.77, 8.465], [8.807, 7.499, 6.35], [10.143, 7.243, 7.213], [4.354, 6.725, 5.276], [0.301, 8.546, 9.528], [9.686, 4.915, 12.395], [5.677, 4.894, 9.564], [9.003, 0.622, 7.933], [7.481, 0.161, 7.503], [3.061, 6.114, 14.387], [3.88, 4.979, 22.561], [5.03, 3.228, 22.986], [0.255, 6.018, 18.068], [5.556, 6.586, 17.453], [2.57, 4.922, 15.94], [5.608, 10.033, 17.621], [10.28, 3.238, 22.99], [9.126, 10.139, 18.966], [1.565, 6.989, 19.227], [9.28, 3.19, 18.742], [2.588, 3.235, 22.937], [9.91, 7.96, 17.601], [5.351, 4.979, 21.172], [6.538, 10.457, 19.28], [6.702, 6.654, 15.864], [5.35, 8.481, 21.17], [10.277, 10.236, 22.985], [8.395, 8.185, 18.956], [7.835, 10.235, 22.935], [7.877, 8.485, 20.978], [5.351, 1.482, 21.167], [4.23, 3.48, 15.615], [2.586, 10.232, 22.932], [0.93, 3.644, 14.978], [5.65, 1.39, 14.137], [2.63, 1.487, 20.978], [7.852, 0.003, 13.828], [2.628, 8.486, 20.973], [7.085, 8.504, 17.508], [5.028, 10.231, 22.982], [5.025, 6.729, 22.985], [8.004, 1.592, 11.781], [2.584, 1.554, 18.749], [1.216, 10.237, 21.46], [0.285, 8.006, 15.512], [7.879, 4.983, 20.98], [10.276, 6.734, 22.986], [3.778, 5.786, 17.194], [7.834, 6.738, 22.936], [9.156, 7.034, 14.855], [6.469, 3.231, 21.46], [10.4, 10.336, 17.473], [1.219, 3.238, 21.462], [3.72, 0.11, 18.224], [1.404, 10.255, 19.317], [7.88, 1.487, 20.979], [1.182, 4.251, 17.596], [7.838, 3.235, 22.937], [10.069, 3.163, 16.754], [3.878, 8.48, 22.558], [9.128, 8.484, 22.563], [7.855, 4.694, 18.824], [6.465, 6.731, 21.461], [9.132, 4.984, 22.564], [2.584, 6.736, 22.928], [3.884, 1.481, 22.561], [8.901, 1.385, 16.902], [10.346, 3.282, 13.327], [6.467, 10.232, 21.46], [0.1, 8.486, 21.173], [1.512, 8.259, 13.998], [6.762, 3.125, 19.425], [9.598, 9.629, 15.729], [6.804, 5.549, 13.374], [9.132, 1.486, 22.564], [2.567, 8.67, 18.646], [0.102, 1.49, 21.174], [2.629, 4.981, 20.976], [1.214, 6.735, 21.457], [3.915, 2.877, 18.138], [4.482, 8.298, 17.97], [0.1, 4.985, 21.171], [5.643, 9.852, 13.748], [1.602, 10.45, 13.582], [6.654, 6.538, 19.198], [1.017, 1.596, 17.452], [3.096, 1.429, 12.382], [6.286, 9.975, 15.697], [7.974, 1.533, 18.928], [4.469, 2.631, 13.386], [9.397, 9.722, 11.716], [7.978, 5.374, 14.966], [9.191, 6.309, 19.308], [7.734, 8.444, 15.391], [6.141, 4.452, 17.34], [3.958, 3.725, 9.847], [8.717, 3.253, 14.906], [1.574, 9.118, 16.95], [7.416, 1.408, 15.305], [1.145, 6.393, 16.278]]}, "structure_after_r2SCAN": {"cell_angstrom": [10.5, 10.5, 28.0], "elements": "O O O O O Si Si Si Si O Si Si O O O O O O O O Si Si O O Si Si O O O O Si O O Si Si O O Si O O Si Si Si Si O Si O O O O O O Si Si O O O Si O O O O O Si O O O O O Si O O Hf O Hf Hf Hf Hf O O O O O O O O O O O Hf O O O O O O O O O O O O O O Hf Hf Hf O O O O O Hf Hf Hf O O O O O Hf Hf Hf Hf Hf Hf O Hf O Hf Hf O O O O O Hf Hf O O Hf O O O Sc Ag O O O O Sc Sc O Sc O Sc O Ag O O Sc O", "tags": "011010011110010011100101011000111100001111111011100001110000000000111001221111211121211221222121121212211212212121211212122122221122111121222112111111111111111111", "positions_angstrom": [[1.5, 6.109, 8.345], [1.073, 0.045, 10.926], [8.585, 4.722, 16.67], [9.453, 1.032, 5.018], [2.838, 7.352, 11.928], [4.208, 8.184, 6.023], [9.647, 2.476, 5.813], [8.907, 5.561, 10.982], [10.263, 9.788, 10.328], [3.866, 9.306, 10.39], [6.941, 4.074, 9.202], [3.072, 6.487, 8.212], [7.533, 4.379, 7.714], [0.734, 2.694, 11.563], [8.498, 3.562, 5.4], [2.8, 2.696, 7.337], [2.397, 1.823, 9.657], [9.931, 1.028, 13.317], [5.42, 7.476, 11.434], [9.347, 2.106, 7.376], [7.524, 4.675, 6.128], [2.755, 7.478, 13.541], [7.769, 8.031, 7.457], [5.64, 2.828, 11.853], [6.704, 9.218, 7.487], [0.172, 7.004, 8.743], [6.709, 8.069, 13.428], [3.265, 4.152, 5.253], [8.193, 6.123, 5.743], [9.105, 8.671, 5.217], [1.739, 1.519, 11.143], [3.843, 8.589, 14.01], [9.415, 0.374, 9.456], [6.603, 1.908, 10.959], [9.963, 10.041, 5.529], [0.976, 9.902, 5.01], [5.645, 8.907, 6.302], [2.952, 1.328, 8.202], [5.842, 0.426, 10.833], [5.592, 1.554, 16.698], [6.647, 6.863, 12.32], [3.958, 7.718, 10.843], [8.704, 0.365, 12.489], [4.643, 2.928, 16.738], [9.939, 6.094, 9.842], [2.338, 2.895, 5.78], [6.791, 2.431, 9.436], [3.651, 6.707, 9.664], [8.135, 4.365, 10.261], [3.351, 7.867, 7.376], [0.69, 3.065, 5.648], [9.98, 10.101, 7.152], [4.397, 5.188, 5.891], [5.001, 10.207, 9.629], [5.932, 9.13, 8.895], [7.964, 6.827, 11.366], [5.934, 4.643, 5.688], [2.359, 10.478, 5.625], [3.961, 5.355, 7.459], [3.424, 9.337, 5.203], [2.252, 0.192, 7.257], [2.692, 1.472, 5.03], [4.458, 0.77, 8.465], [8.807, 7.499, 6.35], [10.143, 7.243, 7.213], [4.354, 6.725, 5.276], [0.252, 8.476, 9.508], [9.523, 4.879, 12.338], [5.628, 4.849, 9.556], [9.003, 0.622, 7.933], [7.481, 0.161, 7.503], [2.781, 5.991, 14.222], [3.284, 4.72, 22.186], [4.434, 2.969, 22.611], [-0.294, 5.784, 17.674], [5.056, 6.334, 17.129], [2.132, 4.718, 15.661], [5.08, 9.779, 17.236], [9.684, 2.978, 22.615], [8.577, 9.857, 18.606], [0.974, 6.773, 18.864], [8.729, 2.916, 18.407], [1.992, 2.976, 22.562], [9.257, 7.684, 17.139], [4.755, 4.72, 20.797], [5.942, 10.213, 18.914], [6.343, 6.338, 15.628], [4.754, 8.222, 20.795], [9.681, 9.977, 22.61], [7.872, 7.918, 18.63], [7.239, 9.976, 22.56], [7.281, 8.225, 20.603], [4.755, 1.223, 20.792], [3.847, 3.28, 15.292], [1.989, 9.973, 22.558], [0.555, 3.435, 14.733], [5.232, 1.145, 13.981], [2.033, 1.228, 20.602], [7.486, 0.011, 13.455], [2.032, 8.227, 20.598], [6.476, 8.205, 17.271], [4.431, 9.972, 22.607], [4.429, 6.47, 22.61], [8.099, 1.66, 11.631], [2.08, 1.297, 18.386], [0.62, 9.978, 21.084], [-0.099, 7.792, 15.111], [7.282, 4.724, 20.605], [9.68, 6.474, 22.611], [3.292, 5.46, 17.012], [7.238, 6.478, 22.561], [8.799, 6.752, 14.553], [5.873, 2.972, 21.085], [9.891, 10.084, 17.138], [0.623, 2.978, 21.087], [3.183, -0.156, 17.844], [0.858, 10.001, 18.947], [7.284, 1.228, 20.604], [0.671, 4.019, 17.334], [7.241, 2.976, 22.562], [9.627, 2.897, 16.451], [3.282, 8.221, 22.183], [8.532, 8.225, 22.188], [7.332, 4.434, 18.475], [5.869, 6.472, 21.086], [8.535, 4.724, 22.189], [1.988, 6.477, 22.554], [3.287, 1.222, 22.186], [8.445, 1.126, 16.604], [9.991, 3.088, 13.092], [5.87, 9.973, 21.085], [-0.496, 8.227, 20.798], [1.269, 8.148, 13.748], [6.205, 2.878, 19.067], [9.2, 9.403, 15.343], [6.516, 5.442, 13.052], [8.536, 1.227, 22.19], [2.053, 8.408, 18.311], [-0.495, 1.231, 20.799], [2.033, 4.722, 20.6], [0.618, 6.476, 21.082], [3.407, 2.616, 17.773], [3.929, 8.037, 17.549], [-0.496, 4.726, 20.796], [5.445, 9.68, 13.465], [1.523, 10.411, 13.62], [6.09, 6.251, 18.874], [0.543, 1.332, 17.074], [2.878, 1.447, 12.299], [6.086, 9.781, 15.447], [7.388, 1.28, 18.55], [4.274, 2.562, 13.236], [9.251, 9.603, 11.605], [7.637, 5.123, 14.655], [8.664, 6.063, 18.976], [7.401, 8.113, 15.329], [5.682, 4.2, 17.011], [3.901, 3.696, 9.793], [8.332, 3.011, 14.618], [1.041, 8.832, 16.636], [7.027, 1.188, 15.041], [0.708, 6.169, 15.945]]}, "run_times": ["melt and quench of 2 cells with the learned potential PET-MAD, 64 runs (162 atoms): 1,986 to 4,595 s each on 4 vCPUs (AMD EPYC, Intel Xeon).", "r²SCAN relaxation, 125 runs (162 atoms): 136 to 668 s each on 16 vCPUs (AMD EPYC, Intel Xeon).", "HSE06 single point, 4 runs (162 atoms): 524 to 683 s each on 16 vCPUs (AMD EPYC)."]}